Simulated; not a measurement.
{"formula": "CaSc2TiO6", "space_group": "R3", "property": "point defect", "of": {"defect": "Ti on Sc's site", "site": ["Sc", "3a", 0, 0, 0.2195]}, "method": {"name": "r²SCAN supercell at one k-point, searched from several starting structures in PBEsol, corrected for its size, and set against HSE06's band edges", "program": "VASP 6.6.1, with our DFT code for the band edges and the permittivity, and pydefect 0.10.1 for the correction"}, "notes": ["Charges from +1 to −1 were calculated, in a supercell of 60 atoms whose images lie 9.5 Å apart. There, at one mean-value k-point, away from Γ, VASP relaxed eleven defect structures with PBEsol, and then, with r²SCAN, the best at each charge that the defect held. A relaxation stops, often at its first step in the second functional, once it is predicted to gain under 4 meV more in the first or 8 meV in the second, and that gain is counted. One that runs out of steps may have up to 50 meV left. The size correction (after Kumagai and Oba) uses a static permittivity of 21 to 22 by axis. Of two sites it is on the one that is lowest at a charge of +1, by 0.49 eV in PBEsol. Its other charges were started only there, and on another site its levels may differ.", "Where Ti has a partly filled d or f shell, its levels are less sure, since r²SCAN misplaces such a shell.", "Only the nearest neighbours are listed, so longer bonds may be left out. In such a compound of Ti, HSE06's gap may be too wide as well as too narrow, and the levels' depths err with it. The edges' error also passes into the formation energies of charged states, and of those with a shallow or localised carrier.", "The remaining notes are on the crystal's structure and ground state.", "In a wide-gap oxide of Ti, V, Nb, Ta, Mo or W, the gap in r²SCAN is typically 0 to 15% below the measured edge of absorption, by our tests."], "caution": "Some of these results are doubtful; see the notes after them.", "values": {"host_band_gap_eV": 5.21, "stable_charges": [1, 0], "further_charges_may_be_stable": true, "transition_levels": [{"charges": "+1/0", "above_valence_band_eV": 4.21, "below_conduction_band_eV": 1.0}], "formation_energy_with_fermi_level_at_valence_band_top_eV": {"+1": -4.25, "0": -0.04}, "formation_energy_with_fermi_level_in_mid_gap_eV": -1.65, "growth_for_these_energies": {"favours_the_defect": "most", "chemical_potentials_from_elements_at_0_K_eV": {"Ti": -1.52, "Sc": -3.26}, "in_equilibrium_with": ["the phases into which the crystal would decompose, in its place", "solid Sc₂O₃ from the Materials Project", "solid Ti₂O₃ from the Materials Project"]}, "opposite_growth": {"chemical_potentials_from_elements_at_0_K_eV": {"Ti": -8.48, "Sc": -7.99}, "in_equilibrium_with": ["the phases into which the crystal would decompose, in its place", "O₂ gas at 1000 K and 1 bar", "solid Sc₂O₃ from the Materials Project", "solid CaTiO₃ from the Materials Project", "solid CaSc₂O₄ from the Materials Project"], "adds_to_formation_energy_eV": 2.22}, "unpaired_electrons": {"+1": 0, "0": 1}, "capture_of_a_carrier": {"charge_before": 0, "captures": "hole", "zero_phonon_line_eV": 4.21, "relaxation_energy_eV": 0.69, "mean_phonon_energy_meV": 76, "huang_rhys_factor": 9.1, "classical_barrier_to_nonradiative_capture_eV": 4.52, "emission_peak_if_radiative_eV": 3.52, "emission_width_at_300_K_eV": 0.57}}, "structure": {"cell": {"a": 5.356, "c": 14.302}, "sites": [["Ca", "3a", 0, 0, 0], ["Sc", "3a", 0, 0, 0.2195], ["Sc", "3a", 0, 0, 0.7236], ["Ti", "3a", 0, 0, 0.5177], ["O", "9b", 0.0182, 0.3345, 0.1246], ["O", "9b", 0.0786, 0.7088, 0.2828]], "relaxed_in": "r²SCAN", "starting_structure": "a calculated one from the Alexandria database"}, "ground_state": {"method": "r²SCAN", "program": "our DFT code", "energy_above_hull_meV_per_atom": 74, "magnetic_order": "none"}, "notes_on_the_results": {"notes": ["Aligned by the mean electrostatic potential, HSE06's valence-band top lies 0.70 eV below r²SCAN's, and its conduction-band bottom 0.61 eV above r²SCAN's, whose gap is 3.90 eV with the supercell's settings. Unless it is said below, a deep level stays put while those edges move, so its depth changes by that edge's shift.", "At a charge of +1, it has 6 O at 1.87 to 2.15 Å, where Sc had 6 O at 2.02 to 2.21 Å. At a charge of 0, with one unpaired electron and 50% of the atoms' spin on one Ti, it has 6 O at 1.93 to 2.15 Å, where Sc had 6 O at 2.02 to 2.21 Å. At a charge of −1, it has 6 O at 1.94 to 2.15 Å, where Sc had 6 O at 2.02 to 2.21 Å.", "These energies put the crystal 74 meV per atom above its competing phases of other formulas, so it is taken as level with them, which narrows the chemical potentials' range or fixes them.", "At a charge of 0 the defect can capture a hole from the valence-band top, which frees 4.21 eV. The atoms then move, by 0.9 amu^½ Å in mass-weighted distance, and give 0.69 eV to phonons, so the emission peaks at 3.52 eV. Of that relaxation, 0.38 eV is the correction for the cell's size, mostly for the ions' polarisation beyond it. The motion and its forces are only those within the cell. By the forces that set off that motion, the phonons' mean energy is 76 meV, and so the Huang–Rhys factor is 9.1. That makes the band 0.54 eV wide at half its height in the cold, and 0.57 eV at 300 K. The two states' parabolas cross 4.5 eV up, which is the classical barrier to capture without light. Any error in HSE06's gap passes into these energies. Stiff modes rule the phonons' mean energy, so the Huang–Rhys factor is a lower bound. The hole is taken from its band's edge, though by this method it first traps itself in this crystal, by 0.67 eV, which would lower the zero-phonon line by as much. In our tests in GaN, this method's emission peaks were 0.15 to 0.9 eV too low.", "At a charge of −1, but for the move of the conduction-band bottom to HSE06's, electrons are bound hardly more deeply than in the perfect crystal, if at all, and may lie on the host. So that charge isn't counted. Whether a charge more negative than 0 is stable isn't known, since that turns on an energy that this method can't give.", "These numbers aren't settled, and are only for information. With the Fermi level at the valence-band top, the formation energy came out at 4.76 eV at a charge of −1. Counted from the valence-band top, the runs put the level (0/−1) at 4.81 eV.", "O₂ is taken as no richer than at 1000 K and 1 bar, and all else is at 0 K. With the Fermi level less than 4.25 eV above the valence-band top its energy is below zero, so it would form until it had pushed the Fermi level back. No growth is in equilibrium with so unstable a crystal. Its own atoms' chemical potentials are on average 0.07 eV higher than those that are used, and one element's may be many times that, which would shift the formation energies, but not the levels. When neutral it costs about nothing, so it mixes freely with the host."], "on_the_method": {"known_error": "This sort of defect wasn't checked systematically, but donors' levels deeper than 0.1 eV were 0.4 eV from measured ones on average, and anion vacancies' 0.6 eV; formation energies were 0.5 eV off for Schottky and Frenkel pairs, nearly all in halides, and a like calculation of neutral oxygen vacancies was 0.8 eV off."}}, "run_times": {"this_property": ["Our DFT code, r²SCAN single point (10 atoms, 98 k-points): 8 s on 4 vCPUs (Intel Xeon).", "Our DFT code, HSE06 single point with band energies (10 atoms, 50 k-points, bands at 3 k-points): 33 s on 16 vCPUs (AMD EPYC).", "Our DFT code, r²SCAN single point with band energies (10 atoms, 196 k-points, bands at 4 k-points): 16 s on 4 vCPUs (AMD EPYC).", "Our DFT code, r²SCAN DFPT Γ-point phonons, permittivity and Born charges with their ground state (10 atoms, 98 k-points, further k-points of its own for the field's response): 20 s on 16 vCPUs (AMD EPYC).", "pydefect, finite-size charge corrections, 13 runs: 2 s each on 4 vCPUs (AMD EPYC), summing to 26 s.", "Its runs, timed or not, include those on the perfect crystal, and any on an element, but not those behind its hull of competing phases."]}}